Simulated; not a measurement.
{"formula": "BiCu3O2(SeO3)2Cl", "space_group": "Pmmn", "property": "the electronic and static permittivities, Born charges and optical vibrations at Γ", "method": {"name": "the dielectric response, starting from the crystal as relaxed in HSEsol", "program": "our DFT code", "as_run": ["Our DFT code calculated the response to a field and the vibrations at Γ by perturbation theory in HSEsol, for the relaxed crystal, in its magnetic order. The force constants come from a coarser k-mesh than usual, on which soft polar vibrations come out too soft."], "in_general": "Perturbation theory gives the electronic permittivity and, except in most magnets, the Born charges. Where it can't take the ground state's functional, another stands in. Harmonic vibrations give the ions' part. Against measurements, r²SCAN's electronic permittivity was typically 5% off (HSE06's 2%), at worst 31% high or 66% low, and the top frequency 3%. Across 120 crystals, r²SCAN's static permittivity was typically 4% off below 20, and 21% above. Our DFT code gives the electrons' response and force constants. A repeat uses VASP. Our own scripts take slopes where runs give only forces or Berry phases, impose symmetry and sum rules, find the modes, and apply Gonze and Lee's formulas."}, "caution": "Some of these results are doubtful; see the notes after them.", "structure": {"origin_choice": 2, "cell": {"a": 6.293, "b": 9.571, "c": 7.207}, "sites": [["Bi", "2a", 0.25, 0.25, 0.2412], ["Cu", "2a", 0.25, 0.25, 0.7932], ["Cu", "4c", 0, 0, 0], ["Se", "4e", 0.25, 0.5565, 0.6112], ["Cl", "2b", 0.25, 0.75, 0.1423], ["O", "4e", 0.25, 0.1137, 0.9906], ["O", "4e", 0.25, 0.1171, 0.5903], ["O", "8g", 0.0409, 0.583, 0.7554]], "relaxed_in": "HSEsol", "starting_structure": "a measured one from the Crystallography Open Database"}, "values": {"electronic_permittivity": null, "static_permittivity": null, "refractive_index": null, "birefringence": null, "lowest_optical_vibration_at_Γ_in_cm⁻¹": null, "highest_vibration_at_Γ_without_the_longitudinal_shift_in_cm⁻¹": null, "highest_vibration_at_Γ_with_the_longitudinal_shift_in_cm⁻¹": null}, "notes_on_the_results": {"notes": ["Our DFT code calculated the response to a field and the vibrations at Γ by perturbation theory in HSEsol, for the relaxed crystal, in its magnetic order. The force constants come from a coarser k-mesh than usual, on which soft polar vibrations come out too soft.", "This tool's values are printed only as calculated, and are too unsure to count as results. It has a soft vibration that may be polar, which may need a finer k-mesh than is used for a cell of this size.", "Electronic permittivity ε∞, with the ions held: 4.09 along a, 4.08 along b and 3.69 along c, with a mean of 3.96. Well below the gap and above the vibrations, the mean gives a refractive index of 1.989, and the birefringence is 0.102. Light that passes straight through the layers has indices of 2.021 and 2.024, which differ by 0.003.", "Born charges in e, as means over directions, with their range over an element's sites: Bi +4.83, Cu +1.91 to +1.92, Se +2.89, Cl −1.41, O −1.91 to −1.77.", "The static permittivity is too unsure to count as a result. A vibration at Γ is imaginary, at 44i cm⁻¹, so in HSEsol the crystal would distort, unless zero-point motion or heat holds it. The ions' response holds only at a minimum. Moving the atoms along the vibration at 44i cm⁻¹ would lower the space group to Pmn2_1. From the electrons and the real vibrations alone, the static permittivity would be 11.0 along a, 9.41 along b and 7.88 along c, with a mean of 9.43.", "Optical vibrations at Γ, without the longitudinal shift, run from 44i to 895 cm⁻¹, and number 87. Other imaginary ones lie at 33i and 10i cm⁻¹. The lowest one's kinetic energy is 74% Cl and 25% Cu, and the highest one's 88% O and 12% Se. With the field that a long polar wave brings, the highest frequency in any direction is 895 cm⁻¹.", "By site, the lowest vibration's kinetic energy is 74% Cl, 14% Cu2 and 11% Cu1."], "on_the_method": {"caveats": ["This tool's values are printed only as calculated, and are too unsure to count as results. It has a soft vibration that may be polar, which may need a finer k-mesh than is used for a cell of this size.", "The static permittivity is too unsure to count as a result. A vibration at Γ is imaginary, at 44i cm⁻¹, so in HSEsol the crystal would distort, unless zero-point motion or heat holds it.", "Other imaginary ones lie at 33i and 10i cm⁻¹."]}}, "run_times": {"this_calculation": ["Our DFT code, HSEsol DFPT Γ-point phonons with their ground state (30 atoms, 12 k-points, spin-polarised): 1.9 h on 32 vCPUs (AMD EPYC).", "Our DFT code, HSEsol single point (30 atoms, 24 k-points, spin-polarised): 11 min on 16 vCPUs (Intel Xeon).", "Our DFT code, HSEsol DFPT permittivity and Born charges with their ground state (30 atoms, 24 k-points, spin-polarised): 26 min on 32 vCPUs (AMD EPYC).", "Together these used 79 vCPU-hours."]}}